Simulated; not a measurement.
{"formula": "YZnInTe3", "space_group": "P2_1/m", "property": "spin–orbit splittings at the band edges", "method": {"name": "r²SCAN with spin–orbit coupling", "program": "dft", "known_error": "In our tests on 11 semiconductors with no atom heavier than tellurium, r²SCAN's split-off energies were typically 5% under the measured ones (in Carrier and Wei, arXiv:cond-mat/0403409), while its gaps are usually too narrow, and its spin splittings have had only one test against measurement (Sakano et al., arXiv:1205.3005)."}, "notes": ["The bands, and so the gap, were made self-consistent with spin–orbit coupling, with no atom moved.", "The crystal has an inversion, which with time reversal keeps every level twofold, so no band's spins are split.", "Coordinates of k are in the reciprocal axes of the conventional cell.", "The remaining notes are on the crystal's structure and ground state.", "Without spin–orbit coupling, a narrow gap in r²SCAN+rVV10 of a compound of Sb, Te, Hg or Tl can be too wide as well as too narrow."], "caution": "The crystal's structure or ground state is in some doubt; see the notes after the results.", "structure": {"cell": {"a": 9.376, "b": 4.321, "c": 9.929, "beta": 105.98}, "sites": [["Y", "2e", 0.1727, 0.25, 0.1444], ["Zn", "2e", 0.5843, 0.25, 0.6032], ["In", "2e", 0.7036, 0.25, 0.2189], ["Te", "2e", 0.0484, 0.25, 0.8252], ["Te", "2e", 0.2871, 0.25, 0.476], ["Te", "2e", 0.6003, 0.25, 0.8731]], "relaxed_in": "r²SCAN+rVV10", "starting_structure": "a calculated one from the Open Quantum Materials Database"}, "values": {"r²SCAN_gap_without_the_coupling_eV": 0.81, "r²SCAN_gap_with_the_coupling_eV": 0.74, "valence_top_at": "near k = (0.46, 0, −0.29)", "conduction_bottom_at": "zone-boundary point k = (0, 0, 0.5)", "valence_spin_splitting_meV": 0, "valence_spin_splitting_coefficient_α_eV_Å": 0, "conduction_spin_splitting_meV": 0, "conduction_spin_splitting_coefficient_α_eV_Å": 0}, "ground_state": {"method": "r²SCAN+rVV10", "program": "dft", "energy_above_hull_meV_per_atom": 59, "magnetic_order": "none"}, "notes_on_the_results": {"notes": ["Without the coupling, neither edge is a threefold level that lies clear of the other bands, so no split-off energy is given.", "The remaining notes are on the crystal's structure and ground state.", "The crystal's relaxation moved far from the starting structure."]}, "run_times": {"this_property": ["r²SCAN single point, 2 runs (12 atoms): 17 s (24 k-points) and 28 s (100 k-points) on 4 vCPUs (Intel Xeon).", "r²SCAN single point with band energies, 2 runs (12 atoms, 60 k-points): 7 s (bands at 39 k-points) and 10 s (bands at 118 k-points) on 16 vCPUs (AMD EPYC).", "r²SCAN single point with band energies (12 atoms, 60 k-points, bands at 10 k-points): 28 s on 4 vCPUs (Intel Xeon).", "r²SCAN+SOC single point with band energies (12 atoms, 40 k-points, with a search for the band edges over many further k-points): 17 s on 16 vCPUs (AMD EPYC).", "Together these used 14 vCPU-minutes."]}}